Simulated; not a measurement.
{"formula": "CuAgGa2Po2Se2", "space_group": "C2", "property": "electric field gradients and quadrupole couplings", "method": {"name": "r²SCAN+rVV10", "program": "dft", "known_error": "In our tests on 74 crystals, 83 quadrupole couplings of various elements lay typically 10% from the measured ones, and within 25% four times in five, though small ones can be far off."}, "notes": ["The gradients are for atoms at rest. Vzz is the tensor's principal value of largest size. A coupling is the size of eQVzz/h, for the isotope's tabulated quadrupole moment Q (Stone, IAEA, INDC(NDS)-0833, 2021). A site's number counts its element's sites in the structure's order.", "Spin–orbit coupling is left out, which can move the gradients at and beside Po. In our tests it moved some heavy elements' by next to nothing, and Bi's in Bi₂Se₃ by over half.", "We haven't compared a gradient at Po with measurement, so the known error doesn't cover it.", "The remaining notes are on the crystal's structure and ground state.", "Nearly all the compounds of Po from which the hull is built are copies of like elements' compounds, so a missing competing phase is likelier than usual.", "r²SCAN+rVV10 puts Cu's and Ag's filled d levels too high, so such a compound's gap is typically 0.6 to 1.1 eV too narrow, and can close."], "values": {"sites": {"Cu": {"Vzz_1e21_V_per_m2": -2.4, "asymmetry": 0.01, "Vzz_axis": "at 27° to its shortest bond (to Se)", "isotope": "63Cu", "quadrupole_coupling_size_MHz": 12.8, "highest_NQR_line_MHz": 6.39}, "Ag": {"Vzz_1e21_V_per_m2": -5.1, "asymmetry": 0.47}, "Ga1": {"Vzz_1e21_V_per_m2": -2.48, "asymmetry": 0.07, "isotope": "69Ga", "quadrupole_coupling_size_MHz": 10.2, "highest_NQR_line_MHz": 5.13}, "Ga2": {"Vzz_1e21_V_per_m2": 2.11, "asymmetry": 0.14, "isotope": "69Ga", "quadrupole_coupling_size_MHz": 8.71, "highest_NQR_line_MHz": 4.37}, "Po": {"Vzz_1e21_V_per_m2": -65.3, "asymmetry": 0.68}, "Se": {"Vzz_1e21_V_per_m2": -18.0, "asymmetry": 0.63}}}, "structure": {"cell": {"a": 8.44, "b": 11.849, "c": 5.914, "beta": 133.22}, "sites": [["Cu", "2a", 0, 0, 0], ["Ag", "2b", 0, 0.1883, 0.5], ["Ga", "2a", 0, 0.4751, 0], ["Ga", "2b", 0, 0.7157, 0.5], ["Po", "4c", 0.2397, 0.8529, 0.4719], ["Se", "4c", 0.2247, 0.5915, 0.9583]], "relaxed_in": "r²SCAN+rVV10", "starting_structure": "a guess, made by putting other elements into another crystal's structure, with its cell estimated from like compounds, by learned potentials and a fit to DFT's volumes"}, "ground_state": {"method": "r²SCAN+rVV10", "program": "dft", "energy_above_hull_meV_per_atom": 78, "magnetic_order": "none"}, "notes_on_the_results": {"notes": ["By Löwdin's projections, Cu's d orbitals hold 9.84 electrons, and dxy + dx²−y² − (dxz + dyz)/2 − dz² is +0.02, with z along the axis of Vzz. These counts move charge from anions to cations, so they compare only between sites with like neighbours, and to about 0.03 electron. A positive imbalance makes Vzz more positive, but uneven p orbitals, which aren't counted, often outweigh it.", "At Ag, Ga1, Ga2, Po and Se, a coarser mesh of k-points may change the gradient by up to a quarter, or by 0.04 × 10²¹ V/m² where it is small."]}, "run_times": {"this_property": ["r²SCAN+rVV10 single point with electric field gradients, 2 runs (8 atoms): 91 s (936 k-points) and 2.1 min (1,890 k-points) on 16 vCPUs (Intel Xeon).", "r²SCAN+rVV10 single point (8 atoms, 432 k-points): 58 s on 16 vCPUs (Intel Xeon).", "Together these used 73 vCPU-minutes."]}}